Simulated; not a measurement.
{"formula": "PtAg5Zn6", "space_group": "Immm", "property": "Bader charges", "method": {"name": "r²SCAN, with Bader's analysis of the density", "program": "our DFT code", "known_error": "In our tests on over 100 crystals, our DFT code's and VASP's mean charges of an element differed by 0.01 e in the median, and by about 0.3 e at most, in perchlorates, where our DFT code's match a calculation with all the electrons."}, "notes": ["Sites are numbered by element in the order of the structure's list, and are given only where an element's atoms differ by 0.05 e or more.", "A Bader charge is not an oxidation state: in a salt it's usually smaller, and in an alloy it also counts how the atoms share the space.", "Our own script averages the atoms' charges, and gives any maximum of the density on a bond between two like atoms of a non-metal or metalloid to those atoms.", "Electrons between the atoms, as in an electride, count as an atom's unless the density has a maximum there.", "The values leave out spin–orbit coupling."], "structure": {"cell": {"a": 4.42, "b": 6.249, "c": 13.303}, "sites": [["Pt", "2a", 0, 0, 0], ["Ag", "2d", 0.5, 0, 0.5], ["Ag", "4i", 0, 0, 0.3355], ["Ag", "4j", 0.5, 0, 0.1785], ["Zn", "4h", 0, 0.2693, 0.5], ["Zn", "8l", 0, 0.2405, 0.1602]], "relaxed_in": "r²SCAN", "starting_structure": "a calculated one from the Alexandria database"}, "values": {"mean_charges_e": {"Pt": -1.03, "Ag": -0.25, "Zn": 0.38}, "charges_of_unlike_sites_e": {"Ag1": -0.21, "Ag2": -0.3, "Ag3": -0.24, "Zn1": 0.42, "Zn2": 0.37}, "mean_basin_volumes_Å3": {"Pt": 20.5, "Ag": 17.6, "Zn": 12.5}}, "ground_state": {"method": "r²SCAN", "program": "our DFT code", "energy_above_hull_meV_per_atom": 34, "magnetic_order": "none"}, "notes_on_the_results": {"notes": ["The remaining notes are on the crystal's structure and ground state.", "The crystal's relaxation began in space group C2/m with 12 atoms in the primitive cell, and ended within 0.03 Å of the higher symmetry of space group Immm."]}, "run_times": {"this_property": ["Our DFT code, r²SCAN single point with Bader charges (12 atoms, 480 k-points): 18 s on 16 vCPUs (AMD EPYC)."]}}